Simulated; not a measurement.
{"formula": "Mg6InGa5", "space_group": "Immm", "property": "plasma frequency and Fermi velocity", "method": {"name": "r²SCAN", "program": "The DFT code and BoltzTraP2 26.3.1", "known_error": "In our tests on 28 metals, its plasma frequencies missed the measured ones by 13% in the median and were mostly too high, most of all in the magnets Fe and FeSn, at 1.7 and 2.6 times the measured."}, "notes": ["BoltzTraP2 interpolated the bands from 8458 irreducible k-points. The sums over the Fermi surface are at 300 K, without spin–orbit coupling. The plasma frequency is Drude's, unscreened. All electrons are taken to have one mean free path λ, which isn't calculated. Correlations that make electrons heavier are left out."], "structure": {"cell": {"a": 4.33, "b": 8.198, "c": 12.965}, "sites": [["Mg", "4g", 0, 0.2685, 0], ["Mg", "8l", 0, 0.2401, 0.3312], ["In", "2b", 0, 0.5, 0.5], ["Ga", "2c", 0.5, 0.5, 0], ["Ga", "4i", 0, 0, 0.1643], ["Ga", "4j", 0.5, 0, 0.3257]], "relaxed_in": "r²SCAN", "starting_structure": "a calculated one from the Alexandria database"}, "values": {"plasma_frequency_eV": 8.82, "rms_fermi_velocity_1e5_m_per_s": 13.3, "resistivity_times_mean_free_path_1e-16_ohm_m2": 8.84, "lowest_plasma_frequency_eV": 8.18, "highest_plasma_frequency_eV": 9.18, "resistivity_times_mean_free_path_along_best_axis_1e-16_ohm_m2": 8.35, "resistivity_times_mean_free_path_along_worst_axis_1e-16_ohm_m2": 9.86}, "ground_state": {"method": "r²SCAN", "program": "dft", "energy_above_hull_meV_per_atom": 45, "magnetic_order": "none"}, "notes_on_the_results": {"notes": ["The plasma frequency is 9.18 eV along c, 9.08 along a and 8.18 along b, with a root mean square of 8.82. On their own k-mesh, these sums have 0.33 states per eV and atom at the Fermi level.", "The resistivity times λ is 8.35 × 10⁻¹⁶ Ω m² along c, 8.46 along a and 9.86 along b, with a harmonic mean of 8.84.", "The remaining notes are on the crystal's structure and ground state.", "The crystal's relaxation began in space group C2/m with 12 atoms in the primitive cell, and ended within 0.03 Å of the higher symmetry of space group Immm."]}, "run_times": {"this_property": ["r²SCAN single point with band energies, 15 runs (12 atoms, 189 k-points): from 9 s (bands at 64 k-points) to 58 s (bands at 2,114 k-points) on 16 vCPUs (AMD EPYC), summing to 7.8 min.", "BoltzTraP2, band interpolation and Boltzmann transport, 5 runs (12 atoms, 8 bands): from 15 s (64 irreducible k-points) to 76 s (2,985 irreducible k-points) on 4 vCPUs (AMD EPYC), summing to 2.4 min.", "BoltzTraP2, band interpolation and Boltzmann transport (12 atoms, 8 bands, 8,458 irreducible k-points): 5.5 min on 32 vCPUs (AMD EPYC).", "Together these used 5.2 vCPU-hours."]}}